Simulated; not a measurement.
{"formula": "Zn2FeTeO6", "space_group": "P1", "property": "Bader charges", "method": {"name": "r²SCAN+U (U = 2.5 eV on Fe), with Bader's analysis of the density", "program": "our DFT code", "known_error": "In our tests on over 100 crystals, our DFT code's and VASP's mean charges of an element differed by 0.01 e in the median, and by about 0.3 e at most, in perchlorates, where our DFT code's match a calculation with all the electrons."}, "notes": ["A Bader charge is not an oxidation state: in a salt it's usually smaller, and in an alloy it also counts how the atoms share the space.", "Our own script averages the atoms' charges, and gives any maximum of the density on a bond between two like atoms of a non-metal or metalloid to those atoms.", "The values leave out spin–orbit coupling.", "The remaining notes are on the crystal's structure and ground state.", "In our tests on oxides, the gap in r²SCAN with a U missed measured ones by 0.5 eV on average, and was about as often too wide as too narrow.", "r²SCAN+U can choose the wrong magnetic order, or give one to a crystal that really has none."], "structure": {"cell": {"a": 5.176, "b": 5.209, "c": 5.504, "alpha": 117.28, "beta": 91.23, "gamma": 119.25}, "sites": [["Zn", "1a", 0, 0, 0], ["Zn", "1a", 0.498, 0.9898, 0.4846], ["Fe", "1a", 0.2803, 0.5524, 0.8333], ["Te", "1a", 0.7881, 0.5673, 0.3566], ["O", "1a", 0.0412, 0.4496, 0.1406], ["O", "1a", 0.1621, 0.0302, 0.6164], ["O", "1a", 0.4153, 0.0996, 0.1469], ["O", "1a", 0.5868, 0.7402, 0.6212], ["O", "1a", 0.6809, 0.7222, 0.135], ["O", "1a", 0.8859, 0.451, 0.6206]], "relaxed_in": "r²SCAN+U (U = 2.5 eV on Fe)", "starting_structure": "a calculated one from the Alexandria database"}, "values": {"mean_charges_e": {"Zn": 1.37, "Fe": 1.53, "Te": 3.4, "O": -1.28}, "mean_basin_volumes_Å3": {"Zn": 9.3, "Fe": 9.5, "Te": 8.6, "O": 12.1}}, "ground_state": {"method": "r²SCAN+U", "program": "our DFT code", "energy_above_hull_meV_per_atom": 61, "magnetic_order": "antiferromagnetic"}, "run_times": {"this_property": ["Our DFT code, r²SCAN+U single point with Bader charges (20 atoms, 196 k-points, spin-polarised): 1.7 min on 16 vCPUs (AMD EPYC)."]}}